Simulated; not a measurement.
{"material": "amorphous SiO₂/largely crystalline HfO₂ with an oxide layer of 50% Ga and 50% Gd", "family": "dipole layers between amorphous silica and largely crystalline hafnia", "design": {"dopant": "Ga", "codopant": "Gd", "share": 50}, "added_cations_1e14_per_cm2": {"Ga": 3.63, "Gd": 3.63}, "method": "Learned potentials made this structure. NEP89 quenched the two films, and PET-MAD relaxed them, and then, with every mass set to 25 u, melted the middle of the stack at 5000 K, held it at 3200 K for 4.5 ps, cooled it to 1400 K in 9 ps and then to 100 K, and relaxed it. r²SCAN in VASP at 420 eV (PAW, Γ point, dipole correction) then relaxed it for up to 12 steps, towards 0.12 eV/Å. Atoms tagged 0 stayed where the potentials put them, and those tagged 2 moved as one body. A threshold shift is the vacuum step of a blank, which is the same stack with a layer of HfO₂, less this stack's. The learned potential is poor for open 4f shells, so it melted Y in place of Gd, and only the DFT relaxation tells the two apart. There Gd is trivalent, with its 4f electrons held in the core, so their levels are left out of the gap. Our DFT code has no PAW file of Eu, Gd or Yb with 4f in the core, so VASP calculated these cells. The undoped ones are our DFT code's.", "check_against_measurements": "This method missed its check: for six elements, differences between mean shifts were 0.32 V off, where 0.25 was allowed and predicting no change gives 0.44. That supports a large change's direction, and not its size. The other quantities are unchecked. No measured shift was compared for Ga. Measured with Gd alone, in other stacks: about −0.35 V from a cap of unknown dose, though +0.11 V without the gate's silicon overlayer (Caraveo-Frescas et al., Applied Physics Letters, 2012).", "limits": "There is no silicon channel, gate metal or fixed charge, and the layer was put at the interface by hand. The potentials have no explicit long-range electrostatics. PET-MAD's energies favour large dipoles more than r²SCAN's do, so it probably exaggerates differences between layers. The slab's free faces can set its gap. The melt's height is fixed by an assumed volume for each oxide, which the added thickness mostly repeats.", "note": "This is one small glass. Its step scatters from glass to glass by 0.6 to 1.2 V, depending on the layer, so only the mean of many is a prediction. A state's shares are of its weight inside VASP's PAW spheres, and another division would give other shares.", "zero_of_the_shifts": "The blank only adds HfO₂ to HfO₂, which should shift nothing, yet its vacuum step lies 0.26 ± 0.05 V from that of the stack with no layer, for an unknown cause. So the zero of these shifts is unsure by about that much, and those from the blank were mostly more negative than the measured ones. This layer's mean shift is negative from the blank and positive from the stack with no layer, so the calculation doesn't show which way it moves a threshold.", "threshold_shift_of_all_cells_V": {"mean": -0.247, "standard_error": 0.072, "cells": 127, "mean_from_the_stack_with_no_layer": 0.017}, "r2SCAN": {"vacuum_step_hafnia_less_silica_eV": -1.656, "slab_gap_eV": 3.822, "highest_filled_state_shares": {"O": 0.93, "Si": 0.0, "Hf": 0.07, "Gd": 0.0, "Ga": 0.0}, "lowest_empty_state_shares": {"O": 0.34, "Si": 0.01, "Hf": 0.15, "Gd": 0.14, "Ga": 0.36}, "threshold_shift_V": 0.064, "largest_force_left_eV_per_angstrom": 0.326, "dopants": {"Ga": {"effective_coordination_number": 3.97, "oxygen_bond_angstrom": 1.869, "share_of_its_oxygens_on_Si": 0.14, "share_of_its_oxygens_on_Hf": 0.71}, "Gd": {"effective_coordination_number": 5.38, "oxygen_bond_angstrom": 2.306, "share_of_its_oxygens_on_Si": 0.26, "share_of_its_oxygens_on_Hf": 0.74}}, "Si_O_Si_bridges": 43, "oxygens_on_one_Si": 10, "O_O_bonds": 0}, "structure_from_the_learned_potentials": {"cell_angstrom": [10.5, 10.5, 29.0], "elements": "O O O Si O Si O Si O O O Si Si O Si O Si O O Si O O O Si Si O O O Si Si O Si O Si O Si O Si O Si O O Si O Si O O O O Si O O O O O O O O O O Si O Si O Si O O O O O Si O O O O O Hf O Hf Hf Hf Hf O O O O Hf O O Hf O O Hf O O Hf O O Hf O O O Hf O O O O Hf O Hf Hf O O O Hf O Hf O Hf O Hf O O Hf O O O O O O O O O O Hf Hf O Hf O Hf O O Hf O Gd O O O Gd O Ga Gd Ga O O O O O Gd Ga O Ga O O", "tags": "00010110010111000001011011011100011010101001101101001010110000110101000111112111221121212222221222112111212122122211121211122221211211212212211211111111111111111111", "positions_angstrom": [[5.747, 2.725, 7.644], [1.735, 3.892, 5.675], [0.318, 4.396, 7.822], [6.341, 3.001, 9.121], [6.294, 5.914, 7.504], [4.682, 3.754, 11.669], [1.417, 3.877, 10.018], [0.259, 4.372, 6.194], [9.318, 0.576, 5.413], [7.287, 3.02, 17.754], [5.131, 6.697, 5.408], [9.815, 8.582, 11.398], [0.572, 5.033, 9.265], [1.828, 2.237, 12.081], [8.843, 1.992, 6.074], [10.344, 5.91, 5.791], [7.461, 5.685, 8.606], [9.013, 8.357, 6.053], [1.593, 8.544, 7.777], [6.857, 7.884, 10.687], [6.5, 4.325, 5.453], [5.675, 8.778, 9.942], [9.797, 9.664, 12.672], [5.953, 2.95, 6.055], [1.575, 8.046, 9.32], [6.554, 7.315, 12.2], [3.918, 0.04, 8.64], [9.758, 5.293, 10.205], [9.804, 5.562, 11.82], [4.298, 8.934, 9.038], [9.634, 3.344, 5.584], [9.035, 6.769, 6.255], [1.346, 0.962, 8.446], [1.742, 3.776, 11.595], [4.574, 2.378, 12.536], [6.416, 5.857, 5.874], [0.465, 8.769, 10.261], [2.049, 9.017, 6.295], [7.162, 1.772, 9.722], [10.226, 0.905, 8.476], [7.001, 6.486, 9.892], [4.352, 7.884, 7.747], [3.193, 3.701, 6.403], [1.373, 6.441, 9.246], [6.859, 5.828, 12.877], [0.735, 9.336, 5.437], [3.039, 8.412, 9.934], [5.806, 4.729, 12.29], [9.304, 1.963, 7.642], [8.257, 1.232, 10.788], [8.743, 6.346, 7.828], [9.842, 10.011, 7.75], [0.554, 4.634, 12.386], [4.4, 3.028, 5.49], [8.353, 8.533, 10.673], [3.531, 5.275, 6.884], [5.137, 3.442, 10.124], [3.215, 4.463, 11.786], [7.236, 1.981, 5.738], [2.794, 10.474, 6.402], [9.833, 9.723, 6.15], [7.792, 6.409, 5.3], [2.336, 8.923, 15.112], [1.581, 5.172, 16.34], [3.943, 6.858, 6.51], [9.616, 0.812, 9.976], [7.516, 4.09, 8.923], [10.129, 7.135, 12.094], [2.828, 7.73, 5.697], [3.059, 2.506, 7.525], [2.815, 0.906, 7.755], [7.375, 0.241, 11.68], [0.557, 10.344, 19.016], [3.551, 10.356, 18.944], [9.675, 4.488, 15.754], [3.982, 7.92, 17.878], [0.483, 5.625, 23.27], [7.306, 8.578, 18.144], [0.848, 3.354, 15.884], [0.382, 1.825, 19.416], [2.234, 8.289, 22.165], [7.482, 5.626, 23.27], [6.291, 2.499, 15.236], [8.473, 0.944, 14.393], [7.483, 6.878, 21.686], [6.797, 9.39, 14.25], [9.232, 8.289, 22.168], [5.6, 3.081, 20.01], [7.48, 4.154, 21.882], [5.729, 3.038, 22.172], [0.481, 9.404, 21.882], [9.23, 4.478, 23.697], [7.483, 0.373, 23.276], [7.48, 1.627, 21.694], [8.592, 0.72, 18.59], [0.482, 0.372, 23.276], [5.736, 9.726, 23.697], [2.232, 4.476, 23.7], [8.723, 9.198, 14.438], [2.211, 2.492, 19.952], [7.485, 9.406, 21.879], [5.959, 0.615, 19.415], [7.561, 6.962, 19.346], [0.338, 7.985, 17.73], [5.727, 1.67, 23.648], [8.572, 6.187, 17.716], [2.23, 6.918, 23.638], [2.015, 9.097, 18.356], [5.732, 6.921, 23.64], [3.981, 5.625, 23.268], [2.741, 1.387, 13.668], [3.978, 4.152, 21.88], [9.23, 9.724, 23.7], [9.233, 1.668, 23.648], [5.453, 9.461, 18.437], [4.322, 2.572, 17.773], [9.306, 9.309, 18.298], [2.229, 1.666, 23.651], [10.388, 6.511, 16.322], [5.729, 4.48, 23.694], [4.049, 1.66, 19.559], [5.681, 8.088, 20.024], [2.026, 9.983, 13.932], [2.23, 3.035, 22.175], [0.482, 6.877, 21.685], [3.982, 6.878, 21.684], [2.234, 9.723, 23.695], [0.654, 1.956, 14.368], [9.234, 6.919, 23.642], [9.024, 9.808, 16.33], [2.417, 7.962, 19.991], [0.482, 1.625, 21.693], [3.439, 5.281, 18.54], [9.074, 8.183, 19.986], [9.23, 3.037, 22.174], [4.044, 6.784, 19.637], [3.979, 1.626, 21.693], [5.735, 8.289, 22.166], [5.963, 5.694, 19.127], [3.984, 0.373, 23.275], [3.986, 9.405, 21.881], [9.269, 2.879, 20.046], [7.446, 2.107, 19.521], [0.482, 4.152, 21.883], [7.626, 1.134, 16.453], [2.296, 9.756, 16.502], [0.509, 2.439, 17.547], [5.097, 4.728, 16.49], [6.376, 1.216, 13.266], [9.258, 7.382, 15.012], [4.653, 2.931, 15.942], [3.452, 6.273, 16.36], [9.813, 1.459, 13.238], [8.359, 5.279, 12.462], [8.885, 2.284, 11.918], [5.766, 10.294, 16.65], [2.965, 2.766, 15.188], [3.887, 8.232, 15.042], [7.471, 4.802, 16.189], [5.044, 4.244, 18.406], [1.544, 7.513, 15.342], [5.182, 9.508, 15.065], [6.75, 5.852, 14.468], [4.502, 0.439, 14.148]]}, "structure_after_r2SCAN": {"cell_angstrom": [10.5, 10.5, 29.0], "elements": "O O O Si O Si O Si O O O Si Si O Si O Si O O Si O O O Si Si O O O Si Si O Si O Si O Si O Si O Si O O Si O Si O O O O Si O O O O O O O O O O Si O Si O Si O O O O O Si O O O O O Hf O Hf Hf Hf Hf O O O O Hf O O Hf O O Hf O O Hf O O Hf O O O Hf O O O O Hf O Hf Hf O O O Hf O Hf O Hf O Hf O O Hf O O O O O O O O O O Hf Hf O Hf O Hf O O Hf O Gd O O O Gd O Ga Gd Ga O O O O O Gd Ga O Ga O O", "tags": "00010110010111000001011011011100011010101001101101001010110000110101000111112111221121212222221222112111212122122211121211122221211211212212211211111111111111111111", "positions_angstrom": [[5.747, 2.725, 7.644], [1.735, 3.892, 5.675], [0.318, 4.396, 7.822], [6.333, 3.015, 9.124], [6.294, 5.914, 7.504], [4.656, 3.808, 11.658], [1.4, 3.866, 10.004], [0.259, 4.372, 6.194], [9.318, 0.576, 5.413], [7.416, 3.073, 17.705], [5.131, 6.697, 5.408], [9.831, 8.538, 11.364], [0.561, 5.031, 9.26], [1.789, 2.217, 12.059], [8.843, 1.992, 6.074], [10.344, 5.91, 5.791], [7.461, 5.685, 8.606], [9.013, 8.357, 6.053], [1.593, 8.544, 7.777], [6.871, 7.895, 10.659], [6.5, 4.325, 5.453], [5.69, 8.784, 9.916], [9.841, 9.592, 12.628], [5.953, 2.95, 6.055], [1.591, 8.033, 9.314], [6.568, 7.363, 12.183], [3.918, 0.04, 8.64], [9.726, 5.259, 10.18], [9.758, 5.524, 11.796], [4.306, 8.936, 9.029], [9.634, 3.344, 5.584], [9.035, 6.769, 6.255], [1.346, 0.962, 8.446], [1.703, 3.758, 11.577], [4.563, 2.413, 12.503], [6.416, 5.857, 5.874], [0.481, 8.759, 10.24], [2.049, 9.017, 6.295], [7.133, 1.786, 9.759], [10.226, 0.905, 8.476], [6.985, 6.475, 9.893], [4.352, 7.884, 7.747], [3.193, 3.701, 6.403], [1.373, 6.429, 9.252], [6.833, 5.884, 12.88], [0.735, 9.336, 5.437], [3.055, 8.399, 9.93], [5.732, 4.807, 12.326], [9.304, 1.963, 7.642], [8.273, 1.231, 10.774], [8.743, 6.346, 7.828], [9.842, 10.011, 7.75], [0.492, 4.577, 12.371], [4.4, 3.028, 5.49], [8.383, 8.495, 10.611], [3.531, 5.275, 6.884], [5.139, 3.502, 10.123], [3.164, 4.464, 11.789], [7.236, 1.981, 5.738], [2.794, 10.474, 6.402], [9.833, 9.723, 6.15], [7.792, 6.409, 5.3], [2.42, 8.959, 15.0], [1.723, 5.267, 16.288], [3.943, 6.858, 6.51], [9.634, 0.838, 9.976], [7.516, 4.09, 8.923], [10.129, 7.081, 12.044], [2.828, 7.73, 5.697], [3.059, 2.506, 7.525], [2.815, 0.906, 7.755], [7.442, 0.182, 11.64], [0.736, 10.387, 18.915], [3.71, 10.378, 18.846], [9.829, 4.55, 15.699], [4.143, 7.94, 17.785], [0.648, 5.628, 23.168], [7.47, 8.651, 18.086], [0.997, 3.442, 15.861], [0.544, 1.849, 19.35], [2.4, 8.293, 22.064], [7.647, 5.629, 23.168], [6.398, 2.512, 15.155], [8.612, 0.968, 14.329], [7.649, 6.882, 21.585], [6.898, 9.466, 14.221], [9.398, 8.292, 22.067], [5.76, 3.094, 19.932], [7.646, 4.158, 21.781], [5.895, 3.042, 22.07], [0.647, 9.408, 21.781], [9.396, 4.481, 23.596], [7.649, 0.377, 23.174], [7.646, 1.631, 21.593], [8.774, 0.757, 18.519], [0.648, 0.376, 23.175], [5.902, 9.73, 23.596], [2.398, 4.479, 23.598], [8.816, 9.217, 14.384], [2.378, 2.492, 19.875], [7.65, 9.41, 21.777], [6.124, 0.64, 19.308], [7.73, 7.04, 19.27], [0.512, 8.036, 17.644], [5.893, 1.674, 23.547], [8.755, 6.277, 17.664], [2.396, 6.922, 23.536], [2.179, 9.131, 18.271], [5.898, 6.924, 23.538], [4.146, 5.629, 23.166], [2.816, 1.442, 13.625], [4.144, 4.156, 21.778], [9.396, 9.728, 23.599], [9.399, 1.672, 23.547], [5.6, 9.481, 18.363], [4.471, 2.571, 17.707], [9.487, 9.356, 18.212], [2.395, 1.669, 23.549], [10.531, 6.583, 16.244], [5.895, 4.483, 23.592], [4.207, 1.663, 19.482], [5.835, 8.108, 19.943], [2.101, 10.048, 13.846], [2.396, 3.039, 22.073], [0.647, 6.881, 21.583], [4.148, 6.882, 21.583], [2.4, 9.727, 23.594], [0.755, 2.039, 14.378], [9.4, 6.922, 23.54], [9.174, 9.834, 16.261], [2.587, 7.99, 19.901], [0.647, 1.629, 21.591], [3.62, 5.292, 18.479], [9.246, 8.22, 19.903], [9.396, 3.041, 22.072], [4.201, 6.814, 19.536], [4.145, 1.63, 21.591], [5.9, 8.293, 22.064], [6.154, 5.741, 19.01], [4.15, 0.376, 23.174], [4.152, 9.409, 21.78], [9.428, 2.888, 19.973], [7.616, 2.115, 19.445], [0.648, 4.156, 21.781], [7.731, 1.15, 16.393], [2.426, 9.764, 16.408], [0.672, 2.534, 17.517], [5.254, 4.725, 16.439], [6.446, 1.251, 13.204], [9.299, 7.402, 14.984], [4.776, 2.945, 15.888], [3.651, 6.285, 16.216], [9.917, 1.621, 13.212], [8.308, 5.267, 12.449], [8.856, 2.313, 11.905], [5.859, 10.306, 16.586], [3.073, 2.835, 15.135], [3.966, 8.252, 14.916], [7.631, 4.914, 16.165], [5.234, 4.247, 18.351], [1.576, 7.583, 15.184], [5.256, 9.541, 15.001], [6.746, 5.965, 14.471], [4.559, 0.489, 14.116]]}, "run_times": ["melt and quench of 2 cells with the learned potential PET-MAD, 64 runs (164 atoms): 2,057 to 6,006 s each on 4 vCPUs (AMD EPYC, Intel Xeon).", "r²SCAN relaxation in VASP, 128 runs (164 atoms): 803 to 10,857 s each on 16 vCPUs (AMD EPYC, Intel Xeon).", "HSE06 single point in VASP, 4 runs (164 atoms): 1,574 to 2,315 s each on 16 vCPUs (AMD EPYC, Intel Xeon)."]}